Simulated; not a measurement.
{"formula": "C8H18Si2", "space_group": "P2_1/c", "property": "relaxed structure and formation energy", "method": {"name": "r²SCAN+rVV10", "program": "dft", "known_error": "On molecular and organic crystals with hydrogen in our tests, none with a Hubbard U, it put 14 formation energies 0.1 eV per atom below their measured enthalpies, and made volumes 5% too small, on average. Its competing phases and elements may have used any of our builds. Put on one zero, their energies agreed within 0.13 meV per atom in nine of ten, but about one magnetic run in fifty ended in another state."}, "notes": ["The hull is built from a list of measured and predicted phases of these elements, in the same method. Most of those were relaxed by a learned potential and then loosely by DFT, which in a few left the potential's cell as it was.", "The formation energy leaves out zero-point energy, which matters with so much hydrogen.", "The cohesive energy is relative to free atoms, and not to free molecules.", "An organic compound can lie far above the hull and still keep, since its bonds change only over high barriers.", "The groups are judged by their atoms' distances, and leave out bonds to metals.", "A label such as C1 counts that element's sites, in the structure's order.", "The formation energy is relative to diamond Si, graphite and H₂ molecules.", "Our list of phases has no other structure of this formula, so none was compared.", "In a crystal of molecules, the gap in r²SCAN+rVV10 was typically 35 to 45% narrower than by G₀W₀ in our tests."], "values": {"formation_energy_eV_per_atom": -0.147, "energy_above_hull_meV_per_atom": 106, "cohesive_energy_eV_per_atom": 4.2, "band_gap_eV": 5.35, "gap_is_direct": true, "least_direct_gap_eV": 5.35, "density_g_per_cm3": 1.02, "volume_Å3_per_atom": 9.87, "magnetic_order": "none", "covalent_groups_of_non_metals_per_formula_unit": {"C8H18Si2": 1}, "dimensions_of_bonding": 0, "is_polar": false, "nearest_neighbours_Å": {"C–H": 1.09, "C–C": 1.22, "Si–C": 1.84}, "neighbours": {"Si": "4 C (1 at 1.84 and 3 at 1.87 Å) [SiC₄ tetrahedron]", "C1": "1 C at 1.22 Å and 1 Si at 1.84 Å (C–C–Si 180°)", "C2, C3 and C4": "3 H at 1.09 Å and 1 Si at 1.87 Å", "H1, H2, H3, H4, H5, H6, H7, H8 and H9": "1 C at 1.09 Å"}, "lowest_mixture_of_other_formulas": [{"formula": "CH4", "space_group": "I-43m", "share_of_atoms": 0.804, "formation_energy_eV_per_atom": -0.258, "structure_is_from": "the Materials Project"}, {"formula": "SiC", "space_group": "P6_3mc", "share_of_atoms": 0.143, "formation_energy_eV_per_atom": -0.324, "structure_is_from": "the Materials Project"}, {"formula": "C", "share_of_atoms": 0.054}], "energy_above_that_mixture_meV_per_atom": 106}, "structure": {"cell": {"a": 5.949, "b": 10.206, "c": 9.444, "beta": 105.52}, "sites": [["Si", "4e", 0.1177, 0.1162, 0.3044], ["C", "4e", 0.0295, 0.0289, 0.4512], ["C", "4e", 0.1513, 0.6567, 0.3435], ["C", "4e", 0.2696, 0.2296, 0.8825], ["C", "4e", 0.3191, 0.0073, 0.2373], ["H", "4e", 0.1118, 0.7265, 0.4213], ["H", "4e", 0.1587, 0.1692, 0.9315], ["H", "4e", 0.2311, 0.5697, 0.4036], ["H", "4e", 0.2807, 0.7022, 0.296], ["H", "4e", 0.2349, 0.5851, 0.6952], ["H", "4e", 0.3127, 0.1719, 0.7957], ["H", "4e", 0.3763, 0.0542, 0.149], ["H", "4e", 0.4313, 0.2503, 0.4669], ["H", "4e", 0.475, 0.5148, 0.8259]], "relaxed_in": "r²SCAN+rVV10", "before_relaxation": {"source": "a measured one from the Crystallography Open Database", "space_group": "P2_1/c", "cell": {"a": 6.025, "b": 10.519, "c": 9.584, "beta": 105.91}, "sites": [["Si", "4e", 0.1255, 0.1102, 0.3097], ["C", "4e", 0.032, 0.0273, 0.4535], ["C", "4e", 0.1365, 0.6508, 0.3374], ["C", "4e", 0.2819, 0.243, 0.8881], ["C", "4e", 0.3183, 0.0026, 0.243], ["H", "4e", 0.111, 0.709, 0.407], ["H", "4e", 0.183, 0.192, 0.934], ["H", "4e", 0.21, 0.567, 0.388], ["H", "4e", 0.24, 0.6873, 0.297], ["H", "4e", 0.242, 0.575, 0.708], ["H", "4e", 0.326, 0.197, 0.817], ["H", "4e", 0.37, 0.0435, 0.171], ["H", "4e", 0.401, 0.235, 0.447], ["H", "4e", 0.449, 0.517, 0.819]]}}, "measured": ["Measured at 102 K: a = 6.025 Å, b = 10.519 Å, c = 9.584 Å and β = 105.91° (Acta Crystallographica C, 1997; COD 2006827). The relaxed volume is 5.4% smaller. In the measured cell, the relaxed fractional coordinates put every atom but H within 0.17 Å of its measured place, and every H within 0.33 Å. A measured place of H is often rough, above all where it was found with X-rays, which hardly see H and put it too near the atom that it is bonded to."], "notes_on_the_results": {"notes": ["DFT reaches this structure both by itself and after a learned potential has taken the relaxation's first steps. No distortion of lower symmetry was looked for, except any that an order of spins or orbitals brings, so the crystal may be unstable against one.", "Its volume ends 5% smaller than in the measured structure from which it began. The calculation leaves out thermal and zero-point expansion.", "The strongest bonds, judged by their lengths, form separate Si₂C₈H₁₈ groups, and the shortest contact between those is H–H at 2.36 Å. Between atoms other than H it is C–C at 3.76 Å.", "No moments survive from a start with parallel spins.", "The band gap is direct, at Γ."]}, "run_times": {"relaxation_and_ground_state": ["The learned potential PET-MAD, first guess at the structure, which DFT may not use (56 atoms): 18 s on 4 vCPUs (AMD EPYC).", "r²SCAN+rVV10 single point, 2 runs (56 atoms, 20 k-points, spin-polarised): 10 to 11 s each on 16 vCPUs (AMD EPYC).", "r²SCAN+rVV10 relaxation, 4 runs (56 atoms): from 10 s (12 k-points, 5 steps) to 19 s (20 k-points, 9 steps) on 16 vCPUs (AMD EPYC), summing to 57 s.", "r²SCAN+rVV10 single point with band energies, 2 runs (56 atoms, 20 k-points): 11 s (bands at 5 k-points) and 13 s (bands at 58 k-points) on 16 vCPUs (AMD EPYC).", "Together these used 28 vCPU-minutes."]}}